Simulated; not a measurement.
{"formula": "Sc2O3", "space_group": "C2/m", "property": "pair of antisites", "of": {"defect": "O and Sc on each other's sites", "charge": 0}, "method": {"name": "r²SCAN supercell, relaxed in a fixed cell", "program": "dft", "known_error": "It wasn't checked against measurement; in seven tests a larger cell changed it by up to 0.34 eV, and may change it by more where the two atoms aren't neighbours or leave their sites."}, "notes": ["Only the neutral defect was calculated, though in a crystal with a gap a charged one may cost less.", "An element's sites are numbered in the order in which the structure lists them.", "The remaining notes are on the crystal's structure and ground state.", "The gap in r²SCAN is typically 20 to 30% too narrow, by our tests."], "caution": "The crystal's structure or ground state is in some doubt; see the notes after the results.", "structure": {"cell": {"a": 13.244, "b": 3.192, "c": 7.995, "beta": 100.61}, "sites": [["Sc", "4i", 0.1358, 0, 0.4867], ["Sc", "4i", 0.1917, 0, 0.1365], ["Sc", "4i", 0.4689, 0, 0.184], ["O", "2a", 0, 0, 0], ["O", "4i", 0.033, 0, 0.6586], ["O", "4i", 0.2907, 0, 0.3785], ["O", "4i", 0.3263, 0, 0.0349], ["O", "4i", 0.3741, 0, 0.7206]], "relaxed_in": "r²SCAN", "starting_structure": "a calculated one from the Open Quantum Materials Database"}, "values": {"energy_to_exchange_two_nearby_atoms_eV": null}, "ground_state": {"method": "r²SCAN", "program": "dft", "energy_above_hull_meV_per_atom": 66, "magnetic_order": "none"}, "notes_on_the_results": {"notes": ["Its energy isn't settled. Of the 22 atoms over 5.0 Å away, it moves 3 by more than the 0.5 Å that is allowed. The largest such move is O's 0.74 Å, so the supercell may be too small for it, or the crystal unstable. In a supercell of 90 atoms that repeats every 10.2 Å, the calculation gave 11.42 eV for the exchange of O2–Sc2 (4.04 Å). A lone swap's energy in this crystal may be very different, so nothing here counts as a value. A learned potential (PET-OMat) gave DFT its first guess.", "The remaining notes are on the crystal's structure and ground state.", "The crystal lies 66 meV per atom above another structure of this formula, a measured one (COD 4501808) in space group Ia-3."]}, "run_times": {"this_property": ["The learned potential PET-OMat, relaxations of a supercell with an antisite pair, 2 runs (90 atoms): 3.5 min (24 defect positions) and 3.7 min (21 defect positions) on 16 vCPUs (AMD EPYC).", "r²SCAN relaxation in a fixed cell, 44 runs (90 atoms, 8 k-points): from 40 s (5 steps) to 4.4 min (31 steps) on 16 vCPUs (AMD EPYC), summing to 1.8 h.", "r²SCAN single point, 85 runs (90 atoms): from 39 s to 98 s (both of those: 8 k-points, spin-polarised) on 16 vCPUs, summing to 82 min.", "r²SCAN single point, 2 runs (15 atoms): 8 s (48 k-points) and 16 s (108 k-points) on 4 vCPUs (AMD EPYC).", "Together these used 52 vCPU-hours.", "Its runs, timed or not, include those on the perfect crystal."]}}